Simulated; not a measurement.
{"material": "amorphous Sn₄₃Ga₃₉In₁₈ oxide", "family": "amorphous oxide semiconductors", "design": {"base": "Sn", "second": "In", "second_percent": 18, "third": "Ga", "third_percent": 39, "fourth": null, "fourth_percent": 0}, "nominal_atomic_percent": {"Ga": 14.36, "In": 6.63, "O": 63.17, "Sn": 15.84}, "method": "The learned potential PET-MAD-S 1.6 cooled 6 melts of about 101 atoms (starting temperature 3300 to 3600 K) at 72 to 79 K/ps, with its pressure corrected to DFT's, to 45% of their starting temperature, and then to 300 K in a few ps. r²SCAN+rVV10 then relaxed each glass's atoms and volume at 0 K. Springs kept the hot anions from pairing. So fast a quench leaves more disorder than a real glass has, and the composition may really crystallise or unmix. VASP then calculated the cells in r²SCAN+rVV10 at one k-point, without spin. A cell counts as relaxed if no force is over 0.15 eV/Å. A learned potential proposes how the ions follow a strain or a field, and directions in which it slides are pinned. That can leave one cell's modulus a fifth too high. The moduli are Voigt's averages, an upper bound. Neighbours are counted within 1.32 times the cation's usual distance to its three nearest anions, and their means are over the cations. The mean bond length averages each kind of bond's median. The formation energy is from the elements' crystals and molecules, whose runs had their own cutoff and k-meshes, with no correction. The electrons' responses are plain r²SCAN's. ε∞ is from our DFT code, by perturbation theory on a 3×3×3 mesh, with the cells as VASP had relaxed them. The ions' part of κ is VASP's, with Born charges from a finite field at one k-point. The spectrum is VASP's, of independent electrons on a 3×3×3 mesh, with the empty bands raised by HSE06's shift. Tauc's line is fitted where α is 30,000 to 200,000 per cm, and no gap is given where it ends well below the cells' lowest transitions. The index is at 633 nm, from our DFT code's ε∞, with that spectrum's dispersion.", "check_against_measurements": {"summary": "Against measurements on dense films and bulk glasses of oxides and oxynitrides, this method's mean error, and its root-mean-square error in a change, were: density 1% low and 5% (45 cases); Young's modulus 18% low and 21% (29 cases); index 1% high and 3% (34 cases); dielectric constant κ 3% low and 37% (76 cases); Tauc gap 13% low and 23% (31 cases, and 1 with no value). Over amorphous materials of all sorts, they were 1% high and 2% for 50 bond lengths, and 1% high and 13% for 53 coordination numbers. No formation energy or thermal conductivity was compared. Those cases had ε∞ from VASP's finite field at one k-point, so the index and κ with our DFT code's ε∞ haven't been compared with measurements.", "properties": {"density": {"bar": "met", "least_change_taken_as_resolved": "12%"}, "Young's modulus": {"bar": "missed, with an error in a change of 21% (23% among films), against a bar of 11% and 64% for predicting no change", "least_change_taken_as_resolved": "26%"}, "refractive index": {"bar": "missed, with an error in a change of 4.1% among films, against a bar of 3.5% and 19% for predicting no change", "least_change_taken_as_resolved": "7%"}, "dielectric constant κ": {"bar": "missed, with an error in a change of 37% (45% among films), against a bar of 15% and 90% for predicting no change", "least_change_taken_as_resolved": "57%"}, "mean bond length": {"bar": "missed, with an error in a change of 2.7% among films, against a bar of 2% and 22% for predicting no change", "least_change_taken_as_resolved": "4%"}, "mean coordination number": {"bar": "missed, with an error in a change of 13% (15% among films), against a bar of 10% and 69% for predicting no change", "least_change_taken_as_resolved": "17%"}}}, "density_g_per_cm3": {"mean": 6.254, "standard_error": 0.044, "cells": 6}, "youngs_modulus_gpa": {"mean": 128.182, "standard_error": 3.216, "cells": 6}, "refractive_index": {"mean": 2.085, "standard_error": 0.005, "cells": 4}, "static_dielectric_constant": {"mean": 14.635, "standard_error": 0.36, "cells": 4}, "mean_coordination": {"mean": 5.442, "standard_error": 0.042, "cells": 6}, "mean_bond_length_angstrom": {"mean": 2.031, "standard_error": 0.002, "cells": 6}, "formation_energy_ev_per_atom": {"mean": -1.849, "standard_error": 0.006, "cells": 6}, "reuss_lower_bound_on_youngs_modulus_gpa": 120.648, "neighbours": {"Ga": {"O": {"number": 4.795, "median_distance_angstrom": 1.914}}, "In": {"O": {"number": 5.975, "median_distance_angstrom": 2.164}}, "O": {"Ga": {"number": 1.099, "median_distance_angstrom": 1.914}, "In": {"number": 0.622, "median_distance_angstrom": 2.164}, "Sn": {"number": 1.453, "median_distance_angstrom": 2.063}}, "Sn": {"O": {"number": 5.812, "median_distance_angstrom": 2.063}}}, "notes_on_the_results": {"remarks": ["HSE06's highest filled and lowest empty levels at Γ, which may be a defect's, lie 2.48, 2.62, 2.56, 2.76 eV apart in the cells. It puts the six levels on each side of the gap 1.14 eV further apart, on average, than r²SCAN does.", "No Tauc gap is given, since the fitted line ends below the cells' lowest transitions.", "The cells' own indices are 2.100, 2.076, 2.084, 2.081, and those cells' mean density is 6.318 g/cm³."]}, "run_times": ["r²SCAN response to a field in our DFT code, 4 runs (98 to 103 atoms): 28 to 34 s each on one H100."]}